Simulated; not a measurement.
{"formula": "Sr8PtSi2O14", "space_group": "C2", "property": "point defect", "of": {"defect": "Cr on Pt's site"}, "method": {"name": "r²SCAN supercell at one k-point, searched from several starting structures in PBEsol, corrected for its size, and set against HSE06's band edges", "program": "VASP 6.6.1, with our DFT code for the band edges and the permittivity, and pydefect 0.10.1 for the correction", "known_error": "Twenty-nine levels of Ti to Cu, nearly all in tetrahedral semiconductors, were 0.2 eV from measured ones on average, but both in gaps of over 3.5 eV were 0.8 too high; formation energies were 0.5 eV off for Schottky and Frenkel pairs, nearly all in halides, and a like calculation of neutral oxygen vacancies was 0.8 eV off."}, "notes": ["Charges from +2 to −4 were calculated, in a supercell of 100 atoms whose images lie 10.1 Å apart. There, at one mean-value k-point, away from Γ, VASP relaxed 54 defect structures with PBEsol, and then, with r²SCAN, the best at each charge that the defect held. A relaxation stops, often at its first step in the second functional, once it is predicted to gain under 4 meV more in the first or 8 meV in the second, and that gain is counted. One that runs out of steps may have up to 50 meV left. The size correction (after Kumagai and Oba) uses a static permittivity of 12.1 to 19.3 by axis.", "The band edges are HSE06's, by our DFT code, 4.0 eV apart. Aligned by the mean electrostatic potential, HSE06's valence-band top lies 0.89 eV below r²SCAN's, and its conduction-band bottom 0.47 eV above r²SCAN's, whose gap is 2.67 eV with the supercell's settings. These values leave out spin–orbit coupling, which narrows the ground state's gap by 0.10 eV. Unless it is said below, a deep level stays put while those edges move, so its depth changes by that edge's shift.", "Only the nearest neighbours are listed, so longer bonds may be left out.", "The remaining notes are on the crystal's structure and ground state.", "In our tests on compounds of Rh, Ir, Pd, Pt or Au with oxygen or a halogen, the gap in r²SCAN was typically 30 to 50% narrower than HSE06's, which may itself be too wide."], "caution": "Some of these results are doubtful; see the notes after them.", "values": {"stable_charges": null, "transition_levels": null, "formation_energy_with_fermi_level_at_valence_band_top_eV": null, "formation_energy_with_fermi_level_in_mid_gap_eV": null}, "structure": {"cell": {"a": 18.93, "b": 5.729, "c": 7.183, "beta": 110.54}, "sites": [["Sr", "4c", 0.0225, 0, 0.8007], ["Sr", "4c", 0.0924, 0.4808, 0.4596], ["Sr", "4c", 0.167, 0.5014, 0.9956], ["Sr", "4c", 0.1852, 0.9958, 0.292], ["Pt", "2a", 0, 0.5003, 0], ["Si", "4c", 0.1712, 0.9787, 0.7063], ["O", "4c", 0.0383, 0.5033, 0.7598], ["O", "4c", 0.0802, 0.261, 0.1414], ["O", "4c", 0.0799, 0.7381, 0.1406], ["O", "4c", 0.0874, 0.0205, 0.541], ["O", "4c", 0.1737, 0.0283, 0.9315], ["O", "4c", 0.1974, 0.7086, 0.6965], ["O", "4c", 0.2302, 0.1551, 0.6565]], "relaxed_in": "r²SCAN", "starting_structure": "a calculated one from the Materials Project"}, "ground_state": {"method": "r²SCAN", "program": "our DFT code", "energy_above_hull_meV_per_atom": 3, "magnetic_order": "none"}, "notes_on_the_results": {"notes": ["The defect's levels aren't settled, since at a charge of −1 and −4 a run didn't finish or didn't settle.", "The study goes on without counting those runs of the defect, so none of the numbers below is settled. As the Fermi level rises through the gap, the defect's charge goes from +2 to +1, then 0, then −1, then −3, then −4. (+2/+1) lies 0.55 eV above the valence-band top and 3.48 eV below the conduction-band bottom. (+1/0) lies 1.02 eV above the valence-band top and 3.01 eV below the conduction-band bottom. (0/−1) lies 2.02 eV above the valence-band top and 2.02 eV below the conduction-band bottom. (−1/−3) lies 2.72 eV above the valence-band top and 1.32 eV below the conduction-band bottom. It takes more than one electron at once (negative U), and there the charge −2 lies 0.12 eV higher. (−3/−4) lies 3.62 eV above the valence-band top and 0.41 eV below the conduction-band bottom.", "At a charge of +2, it has 5 O at 1.73 to 1.79 Å, where Pt had 6 O at 2.02 to 2.09 Å (of which 1 O is now 2.68 Å away), and lies 0.4 Å off the site. At a charge of +1, with one unpaired electron and 91% of the atoms' spin on one Cr, it has 6 O at 1.84 to 2.02 Å, where Pt had 6 O at 2.02 to 2.09 Å. At a charge of 0, with two unpaired electrons and 97% of the atoms' spin on one Cr, it has 6 O at 1.89 to 2.12 Å, where Pt had 6 O at 2.02 to 2.09 Å. At a charge of −1, with three unpaired electrons and 96% of the atoms' spin on one Cr, it has 6 O at 1.98 to 2.15 Å, where Pt had 6 O at 2.02 to 2.09 Å. At a charge of −3, with three unpaired electrons and 96% of the atoms' spin on one Cr, it has 6 O at 1.97 to 2.14 Å, where Pt had 6 O at 2.02 to 2.09 Å, and 2 O atoms have moved 0.8 Å away from the defect's site.", "Formation energy, not settled: 0.16 eV with the Fermi level in mid-gap (−1.41 eV at the valence-band top and −4.90 eV at the conduction-band bottom), under the conditions of growth that favour the defect most, with chemical potentials, counted from the elements at 0 K, of −4.21 eV for Cr and 0.00 eV for Pt, in equilibrium with elemental Pt, solid Sr₄PtO₆ from the Materials Project, solid SrO from the Materials Project and solid Sr₃Cr₂O₈ from the Materials Project. Where the energy is below zero, the defect would form until it had moved the Fermi level. These energies put the crystal 3 meV per atom above its competing phases of other formulas, which is within the functional's error, so it is taken as level with them, which narrows the chemical potentials' range or fixes them.", "At a charge of −1 the defect can capture a hole from the valence-band top, which frees 2.02 eV. Its luminescence isn't settled, since its levels aren't, so these numbers are only for information. The atoms then move, by 2.3 amu^½ Å in mass-weighted distance, and give 0.94 eV to phonons, so the emission peaks at 1.08 eV. Of that relaxation, 0.36 eV is the correction for the cell's size, mostly for the ions' polarisation beyond it. The motion and its forces are only those within the cell. By the forces that set off that motion, the phonons' mean energy is 54 meV, and so the Huang–Rhys factor is 17. That makes the band 0.53 eV wide at half its height in the cold, and 0.60 eV at 300 K. The two states' parabolas cross 0.31 eV up, which is the classical barrier to capture without light. Any error in HSE06's gap passes into these energies.", "At a charge of 0, −1, −2, −3 and −4 at least one starting structure didn't settle, or rearranged the whole cell, and is left out. Where Cr has a partly filled d or f shell, its levels are less sure, since r²SCAN misplaces such a shell. The spin isn't settled, since with two unpaired electrons the charge of −4 lies only about 0.01 eV higher than with four."]}, "run_times": {"this_property": ["Our DFT code, r²SCAN single point (25 atoms, 24 k-points): 17 s on 4 vCPUs (AMD EPYC).", "Our DFT code, HSE06 single point with band energies (25 atoms, 36 k-points, bands at 3 k-points): 3.5 min on 16 vCPUs (AMD EPYC).", "Our DFT code, r²SCAN single point with band energies (25 atoms, 48 k-points, bands at 4 k-points): 38 s on 4 vCPUs (AMD EPYC).", "Our DFT code, r²SCAN DFPT Γ-point phonons, permittivity and Born charges with their ground state (25 atoms, 48 k-points, further k-points of its own for the field's response): 2.1 min on 16 vCPUs (AMD EPYC).", "pydefect, finite-size charge corrections, 41 runs: 2 to 4 s each on 4 vCPUs, summing to 95 s.", "Its runs, timed or not, include those on the perfect crystal, and any on an element, but not those behind its hull of competing phases."]}}